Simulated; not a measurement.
{"material": "A free film of monoclinic (P2₁/c) ZrO2 with (111) faces, 6 layers of cations thick, at its crystal's own lattice, bare, doped with 1 × (2 Al for Zr and 1 O vacancy) in the cell", "series": ["A free film of ZrO2, 6 layers of cations thick, with 4 in each, at its crystal's own lattice, doped with 1 × (2 Al for Zr and 1 O vacancy) in the cell. What changes is the phase and its face.", "A free film of a compound in the phase monoclinic (P2₁/c) with (111) faces, 6 layers of cations thick, at its crystal's own lattice, bare, doped with 1 × (2 Al for the host's cation and 1 O vacancy) in the cell. What changes is the compound.", "A free film of monoclinic (P2₁/c) ZrO2 with (111) faces, 6 layers of cations thick, at its crystal's own lattice, bare, doped with 1 × (a dopant's neutral group) in the cell. What changes is the dopant."], "method": "Plane-wave PAW DFT in VASP 6.6.1, with static nuclei and a 600 eV cutoff, on a neutral periodic film of Zr22Al2O47 with 14 Å of vacuum and a dipole correction. It was cut from the crystal's r²SCAN+rVV10 structure (indexed on a cell of 5.130, 5.234 and 5.291 Å at 90.0°, 99.1° and 90.0°), with a face of 7.328 × 7.442 Å at 115.0°. Energies are on a 1×2 k-mesh that is shifted off Γ. Levels are on a 2×2 one with Γ, which can miss a band's edge, and so are HSE06's energies, as differences from r²SCAN+rVV10's. One-shot HSE06 is HSE06's energy and levels on r²SCAN+rVV10's orbitals, without self-consistency. There is no vibrational energy, substrate or electrode. The cell has 24 cation sites, 4 in each layer, so the dopants aren't dilute. At each depth the learned potential PET-MAD, with an electrostatic term of ours, searched their sites and surroundings, from the undoped film's r²SCAN+rVV10 structure. The dopants stay in the named layers of cations, or for an anion beside them, and anything that only balances their charge may lie about a layer further. The middle is only 2 layers under a face's, so it isn't the bulk. It is both central layers, which dopants may share, so the sign of the vacuum's step there can depend on which the search took. r²SCAN+rVV10 relaxed the lowest few, with every atom free and steps from PET-MAD, and the other functionals' values are single points on the lowest that keeps the phase, or failing that the lowest. For the solution energy the undoped film takes up 2 cations of corundum and gives off 2 cations of monoclinic ZrO2. By our own mark, a doped film keeps its phase if the bonds of the half of its cations that lie furthest from the dopants are, as vectors, within 0.16 Å of the undoped film's on average.", "known_errors": ["r²SCAN+rVV10's segregation energies, against 4 estimated from annealed surfaces (Y in ZrO2 and Al2O3, Ca in MgO and Mg in Al2O3): 143% off on average (our mark is 50%), and 3 are too large in size; 4 of 4 have the right sign. This missed our marks. Their trends across dopants, and the solution energies, are unchecked.", "The crystals' ionisation energies in HSE06, one-shot or self-consistent, against 9 from photoemission on oxides and GaN: 7% off on average (our mark is 10%), and 3 are too large in size; the changes between them are 71% off (mark 50%), and 24 of 27 go the right way. This missed our marks.", "A search with twice the effort, from another seed, found a lower form, by over 0.05 eV a cell, in 3 of 35 of the dopants' depths that keep their phase. The largest gain was 1.05 eV a cell, or 70% of their mean solution energy.", "In PBEsol, Quantum ESPRESSO's energies for each area differ from VASP's by 1.1% on average, in 82 of our bare films.", "On average over the 319 of our bare ZrO2 films that had both, one-shot HSE06 differs from self-consistent HSE06 by 0.2% in the energy for each area, +0.05 eV (+0.6%) in the ionisation energy and +0.12 eV (+2.4%) in the gap.", "A dopant's own empty level may be further off. One-shot gaps are wider than self-consistent ones by 10% in TiO2, 32% in CeO2, and within 5% of them in our other compounds that had both.", "A doped film often has several nearly tied forms, and which is lowest can change the vacuum's step by 1 eV, or as much as its whole size."], "thickness_at_the_crystal's_density_nm": 1.7, "segregation_energy_eV_per_Al": {"about": "The film's energy with the dopants there, over that with them in its middle.", "in the top layer": {"r²SCAN+rVV10": -0.911, "r²SCAN": -0.887, "PBEsol": -0.76, "LDA": -0.779, "one-shot HSE06": -0.887, "methods_agree_on_the_sign": "yes"}, "in the second layer": {"r²SCAN+rVV10": -0.468, "r²SCAN": -0.486, "PBEsol": -0.383, "LDA": -0.291, "one-shot HSE06": -0.469, "methods_agree_on_the_sign": "yes"}}, "about_the_edges": "Against the vacuum beside each face. The film's own edges are its last filled and first empty levels, wherever in the film they lie.", "the_undoped_film's_own_edges_eV": {"r²SCAN+rVV10": {"top": {"ionisation_energy": 7.12, "electron_affinity": 2.96}, "bottom": {"ionisation_energy": 7.12, "electron_affinity": 2.96}, "gap": 4.16}, "one-shot HSE06": {"top": {"ionisation_energy": 7.86, "electron_affinity": 2.52}, "bottom": {"ionisation_energy": 7.87, "electron_affinity": 2.52}, "gap": 5.35}}, "about_the_sites": "Coordinations are Hoppe's effective ones, with their weighted bond lengths, and charges are Bader's. A vacancy's place is the undoped film's O site that is left over when the others are paired with the doped film's anions. Those often move so that two or more sites share the vacancy, and another of them, a few Å away, could then as well have been given.", "with_the_dopants": {"in the top layer": {"search": "PET-MAD relaxed 870 starts, of which 0 left the phase, and r²SCAN+rVV10 relaxed 3. Of PET-MAD's starts, 2 came from the forms that like dopants or hosts take. The others ended +0.04 and +0.22 eV from this one.", "r²SCAN+rVV10_change_in_the_bonds_far_from_them_A": 0.01, "that_change_in_each_layer_from_the_top_A": [0.7, 0.14, 0.03, 0.01, 0.01, 0.0], "solution_energy_eV_per_Al": {"r²SCAN+rVV10": 0.685, "r²SCAN": 0.643, "PBEsol": 0.684, "LDA": 0.768, "one-shot HSE06": 0.596, "methods_agree_on_the_sign": "yes"}, "change_from_the_undoped_film_in_the_top's_vacuum_over_the_bottom's_eV": {"r²SCAN+rVV10": 0.28, "r²SCAN": 0.28, "PBEsol": 0.25, "LDA": 0.24}, "the_film's_own_edges_eV": {"r²SCAN+rVV10": {"top": {"ionisation_energy": 7.3, "electron_affinity": 3.2}, "bottom": {"ionisation_energy": 7.03, "electron_affinity": 2.92}, "gap": 4.1}, "one-shot HSE06": {"top": {"ionisation_energy": 8.08, "electron_affinity": 2.76}, "bottom": {"ionisation_energy": 7.81, "electron_affinity": 2.48}, "gap": 5.33}}, "r²SCAN+rVV10_sites": [{"what": "Al", "depth_under_the_top_layer_A": 0.5, "coordination": 4.0, "bond_A": 1.776, "bader_charge_e": 2.47}, {"what": "Al", "depth_under_the_top_layer_A": -0.12, "distances_to_those_before_A": [3.37], "coordination": 3.9, "bond_A": 1.803, "bader_charge_e": 2.48}, {"what": "O vacancy", "depth_under_the_top_layer_A": -1.24, "distances_to_those_before_A": [2.47, 2.68]}]}, "in the second layer": {"search": "PET-MAD relaxed 952 starts, of which 1 left the phase, and r²SCAN+rVV10 relaxed 3. Of PET-MAD's starts, 3 came from the forms that like dopants or hosts take. The others ended +0.22 and +0.22 eV from this one.", "r²SCAN+rVV10_change_in_the_bonds_far_from_them_A": 0.01, "that_change_in_each_layer_from_the_top_A": [0.75, 0.54, 0.08, 0.03, 0.01, 0.0], "solution_energy_eV_per_Al": {"r²SCAN+rVV10": 1.129, "r²SCAN": 1.045, "PBEsol": 1.062, "LDA": 1.256, "one-shot HSE06": 1.014, "methods_agree_on_the_sign": "yes"}, "change_from_the_undoped_film_in_the_top's_vacuum_over_the_bottom's_eV": {"r²SCAN+rVV10": -0.16, "r²SCAN": -0.16, "PBEsol": -0.15, "LDA": -0.14}, "the_film's_own_edges_eV": {"r²SCAN+rVV10": {"top": {"ionisation_energy": 6.95, "electron_affinity": 2.79}, "bottom": {"ionisation_energy": 7.12, "electron_affinity": 2.96}, "gap": 4.16}, "one-shot HSE06": {"top": {"ionisation_energy": 7.7, "electron_affinity": 2.35}, "bottom": {"ionisation_energy": 7.86, "electron_affinity": 2.51}, "gap": 5.35}}, "r²SCAN+rVV10_sites": [{"what": "Al", "depth_under_the_top_layer_A": 3.02, "coordination": 4.8, "bond_A": 1.839, "bader_charge_e": 2.51}, {"what": "Al", "depth_under_the_top_layer_A": 2.95, "distances_to_those_before_A": [3.19], "coordination": 4.3, "bond_A": 1.84, "bader_charge_e": 2.5}, {"what": "O vacancy", "depth_under_the_top_layer_A": 0.4, "distances_to_those_before_A": [2.7, 3.89]}]}, "in the middle": {"search": "PET-MAD relaxed 813 starts, of which 10 left the phase, and r²SCAN+rVV10 relaxed 3. Of PET-MAD's starts, 5 came from the forms that like dopants or hosts take. The others ended +0.06 and +0.16 eV from this one.", "r²SCAN+rVV10_change_in_the_bonds_far_from_them_A": 0.05, "that_change_in_each_layer_from_the_top_A": [0.05, 0.24, 0.44, 0.16, 0.07, 0.04], "solution_energy_eV_per_Al": {"r²SCAN+rVV10": 1.597, "r²SCAN": 1.531, "PBEsol": 1.445, "LDA": 1.547, "one-shot HSE06": 1.483, "methods_agree_on_the_sign": "yes"}, "change_from_the_undoped_film_in_the_top's_vacuum_over_the_bottom's_eV": {"r²SCAN+rVV10": -0.4, "r²SCAN": -0.4, "PBEsol": -0.36, "LDA": -0.36}, "the_film's_own_edges_eV": {"r²SCAN+rVV10": {"top": {"ionisation_energy": 6.71, "electron_affinity": 2.75}, "bottom": {"ionisation_energy": 7.11, "electron_affinity": 3.15}, "gap": 3.96}, "one-shot HSE06": {"top": {"ionisation_energy": 7.46, "electron_affinity": 2.28}, "bottom": {"ionisation_energy": 7.86, "electron_affinity": 2.68}, "gap": 5.17}}, "r²SCAN+rVV10_sites": [{"what": "Al", "depth_under_the_top_layer_A": 5.62, "coordination": 4.9, "bond_A": 1.874, "bader_charge_e": 2.51}, {"what": "Al", "depth_under_the_top_layer_A": 5.4, "distances_to_those_before_A": [2.88], "coordination": 4.9, "bond_A": 1.883, "bader_charge_e": 2.5}, {"what": "O vacancy", "depth_under_the_top_layer_A": 4.83, "distances_to_those_before_A": [2.31, 2.39]}]}}, "r²SCAN+rVV10_structure_with_the_dopants_in_the_top_layer": {"cell_A": [[7.328, 0.0, 0.0], [-3.15, 6.743, 0.0], [0.0, 0.0, 30.4]], "fractional_positions": {"O": "0.5256 0.6942 0.7703; 0.1530 0.3222 0.7548; 0.6601 0.1813 0.7500; 0.1996 0.8741 0.7179; 0.8324 0.9808 0.7153; 0.7679 0.5593 0.7060; 0.4038 0.6214 0.6921; 0.3463 0.2545 0.6782; 0.9627 0.3314 0.6745; 0.5357 0.9910 0.6642; 0.9535 0.8457 0.6517; 0.1652 0.6648 0.6236; 0.5740 0.5203 0.6169; 0.1226 0.1710 0.6087; 0.7720 0.2664 0.6013; 0.6948 0.9031 0.5845; 0.3469 0.0060 0.5780; 0.8913 0.6463 0.5699; 0.2989 0.5019 0.5633; 0.5311 0.3291 0.5289; 0.9349 0.1770 0.5231; 0.4834 0.8256 0.5154; 0.1337 0.9261 0.5080; 0.0542 0.5608 0.4922; 0.7088 0.6642 0.4836; 0.2571 0.3141 0.4757; 0.6600 0.1602 0.4699; 0.8967 0.9902 0.4360; 0.2983 0.8370 0.4307; 0.8465 0.4833 0.4212; 0.4970 0.5873 0.4135; 0.4212 0.2257 0.3980; 0.0731 0.3260 0.3896; 0.6191 0.9693 0.3830; 0.0232 0.8181 0.3768; 0.2547 0.6524 0.3418; 0.6611 0.5067 0.3358; 0.2100 0.1431 0.3284; 0.8496 0.2397 0.3218; 0.8030 0.8852 0.3044; 0.4387 0.9856 0.2996; 0.9756 0.6082 0.2841; 0.3768 0.4784 0.2828; 0.6018 0.3049 0.2468; 0.0290 0.1810 0.2408; 0.5818 0.8031 0.2385; 0.2249 0.9036 0.2297", "Zr": "0.4409 0.4398 0.7367; 0.4916 0.8930 0.7314; 0.2703 0.9977 0.6451; 0.8180 0.0513 0.6407; 0.8429 0.5215 0.6379; 0.2876 0.4593 0.6369; 0.6200 0.6423 0.5514; 0.1767 0.7117 0.5500; 0.6486 0.1167 0.5432; 0.2098 0.1867 0.5410; 0.9813 0.3043 0.4576; 0.5438 0.3746 0.4552; 0.0112 0.7740 0.4504; 0.5743 0.8449 0.4482; 0.3449 0.9647 0.3658; 0.9047 0.0308 0.3622; 0.3693 0.4359 0.3563; 0.9370 0.5057 0.3526; 0.6940 0.6097 0.2715; 0.2864 0.7200 0.2690; 0.7530 0.0970 0.2628; 0.2883 0.1561 0.2609", "Al": "0.9128 0.2409 0.7318; 0.9388 0.8079 0.7112"}}, "run_times": ["a crystal's r²SCAN+rVV10 relaxation in VASP, with steps from PET-MAD (12 atoms): 274 s on 16 vCPUs (AMD EPYC).", "a search of the faces with the learned potential PET-MAD, 2 runs (72 atoms): 223 to 258 s each on 16 vCPUs (AMD EPYC, Intel Xeon).", "a film's r²SCAN+rVV10 relaxation in VASP, with steps from PET-MAD, 10 runs (71 to 72 atoms): 996 to 2,757 s each on 16 vCPUs (AMD EPYC, Intel Xeon).", "a search of the dopants' sites with the learned potential PET-MAD, 12 runs (71 atoms): 353 to 805 s each on 32 vCPUs (AMD EPYC, Intel Xeon).", "a search of the dopants' sites with the learned potential PET-MAD, 3 runs (71 atoms): 74 to 122 s each on 8 vCPUs (AMD EPYC, Intel Xeon).", "a film's single points in VASP, in r²SCAN+rVV10, r²SCAN, PBEsol and the LDA, with Bader's charges by critic2, 4 runs (71 to 72 atoms): 1,591 to 2,185 s each on 16 vCPUs (AMD EPYC, Intel Xeon).", "a film's one-shot HSE06 single point in VASP, after one in r²SCAN+rVV10, 4 runs (71 to 72 atoms): 1,041 to 2,326 s each on 32 vCPUs (Intel Xeon).", "a crystal's single points in VASP, in r²SCAN+rVV10, r²SCAN, PBEsol and the LDA, with Bader's charges by critic2, 2 runs (10 to 12 atoms): 274 to 283 s each on 8 vCPUs (AMD EPYC).", "a crystal's one-shot HSE06 single point in VASP, after one in r²SCAN+rVV10, 3 runs (10 to 12 atoms): 153 to 197 s each on 8 vCPUs (AMD EPYC, Intel Xeon).", "a crystal's r²SCAN+rVV10 relaxation in VASP, with steps from PET-MAD (10 atoms): 385 s on 8 vCPUs (AMD EPYC).", "a crystal's single points in VASP, in r²SCAN+rVV10, r²SCAN, PBEsol and the LDA, with Bader's charges by critic2 (12 atoms): 179 s on 16 vCPUs (AMD EPYC)."]}